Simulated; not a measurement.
{"formula": "Au8Ga2Sn", "space_group": "C2/m", "property": "plasma frequency and Fermi velocity", "method": {"name": "r²SCAN", "program": "The DFT code and BoltzTraP2 26.3.1", "known_error": "In our tests on 28 metals, its plasma frequencies missed the measured ones by 13% in the median and were mostly too high, most of all in the magnets Fe and FeSn, at 1.7 and 2.6 times the measured."}, "notes": ["BoltzTraP2 interpolated the bands from 6344 irreducible k-points. The sums over the Fermi surface are at 300 K, without spin–orbit coupling. The plasma frequency is Drude's, unscreened. All electrons are taken to have one mean free path λ, which isn't calculated. Correlations that make electrons heavier are left out."], "structure": {"cell": {"a": 8.47, "b": 10.819, "c": 4.828, "beta": 110.51}, "sites": [["Au", "4g", 0, 0.2608, 0], ["Au", "4i", 0.3407, 0, 0.0586], ["Au", "8j", 0.1805, 0.1356, 0.5444], ["Ga", "4h", 0, 0.3584, 0.5], ["Sn", "2a", 0, 0, 0]], "relaxed_in": "r²SCAN", "starting_structure": "a calculated one from the Alexandria database"}, "values": {"plasma_frequency_eV": 5.9, "rms_fermi_velocity_1e5_m_per_s": 9.18, "resistivity_times_mean_free_path_1e-16_ohm_m2": 13.5, "lowest_plasma_frequency_eV": 5.59, "highest_plasma_frequency_eV": 6.06, "resistivity_times_mean_free_path_along_best_axis_1e-16_ohm_m2": 12.6, "resistivity_times_mean_free_path_along_worst_axis_1e-16_ohm_m2": 15.1}, "ground_state": {"method": "r²SCAN", "program": "dft", "energy_above_hull_meV_per_atom": 56, "magnetic_order": "none"}, "notes_on_the_results": {"notes": ["The plasma frequency is 6.06 eV at 5° from the normal to the bc plane, 6.05 along b and 5.59 at 5° from c, with a root mean square of 5.90. On their own k-mesh, these sums have 0.30 states per eV and atom at the Fermi level.", "The resistivity times λ is 12.6 × 10⁻¹⁶ Ω m² along b, 13.0 at 5° from the normal to the bc plane and 15.1 at 5° from c, with a harmonic mean of 13.5."]}, "run_times": {"this_property": ["r²SCAN single point with band energies, 17 runs (11 atoms, 224 k-points): from 17 s (bands at 298 k-points) to 73 s (bands at 320 k-points) on 16 vCPUs, summing to 13 min.", "BoltzTraP2, band interpolation and Boltzmann transport, 4 runs (11 atoms, 6 bands): from 6 s (108 irreducible k-points) to 33 s (2,314 irreducible k-points) on 4 vCPUs (AMD EPYC), summing to 56 s.", "BoltzTraP2, band interpolation and Boltzmann transport (11 atoms, 6 bands, 6,344 irreducible k-points): 84 s on 32 vCPUs (AMD EPYC).", "Together these used 4.1 vCPU-hours."]}}